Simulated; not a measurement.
{"formula": "Rb7GdFe6O2(PO4)8", "space_group": "P-1", "property": "relaxed structure and formation energy", "method": {"name": "r²SCAN+U (U = 2.5 eV on Fe)", "program": "dft", "known_error": "On oxides and halides with a U in our tests, it missed measured formation enthalpies by 0.03 eV per atom and volumes by 1% on average. Its competing phases and elements may have used any of our builds. Put on one zero, their energies agreed within 0.13 meV per atom in nine of ten, but about one magnetic run in fifty ended in another state."}, "notes": ["A learned potential took the relaxation's first steps, and DFT finished it. No distortion of lower symmetry was looked for, except any that an order of spins or orbitals brings, so the crystal may be unstable against one.", "The hull is built from a list of measured and predicted phases of these elements, in the same method. Most of those were relaxed by a learned potential and then loosely by DFT, which in a few left the potential's cell as it was.", "The energies of the metals with a U, and of O₂, F₂ and Cl₂, each have a shift that is fitted to measured formation enthalpies.", "A label such as Rb1 counts that element's sites, in the structure's order.", "Our list of phases has no other structure of this formula, so none was compared.", "In our tests on oxides, the gap in r²SCAN with a U missed measured ones by 0.5 eV on average, and was about as often too wide as too narrow.", "r²SCAN+U can choose the wrong magnetic order, or give one to a crystal that really has none."], "caution": "Some of these results are doubtful; see the notes after them.", "values": {"formation_energy_eV_per_atom": -2.439, "energy_above_hull_meV_per_atom": 0, "band_gap_eV": 2.6, "gap_is_direct": true, "least_direct_gap_eV": 2.6, "density_g_per_cm3": 3.77, "volume_Å3_per_atom": 14.79, "magnetic_order": "ferrimagnetic", "kind_of_order_is_decided_in_this_method": false, "net_moment_μB_per_formula_unit": 7.0, "dimensions_of_bonding": 3, "is_polar": false, "nearest_neighbours_Å": {"P–O": 1.52, "Fe–O": 1.89, "Gd–O": 2.26, "Rb–O": 2.78}, "neighbours": {"Rb1": "8 O at 2.84 to 3.17 Å [2 more O at 3.64 Å]", "Rb2": "9 O at 2.86 to 3.43 Å [1 more O at 3.61 Å]", "Rb3": "12 O at 2.78 to 3.67 Å [1 more O at 3.89 Å]", "Rb4": "11 O at 2.83 to 3.49 Å [1 more O at 3.69 Å]", "Gd": "6 O (2 at 2.26 and 4 at 2.32 Å) [GdO₆ octahedron, angles 86 to 94°]", "Fe1 and Fe2": "5 O at 1.89 to 2.05 Å [FeO₅ trigonal bipyramid]", "Fe3": "6 O at 1.98 to 2.13 Å [FeO₆ octahedron, angles 83 to 100°]", "P1, P2, P3 and P4": "4 O at 1.52 to 1.56 Å", "O1 and O6": "1 P at 1.53 Å, 1 Gd at 2.32 Å and 2 Rb at 2.83 to 3.12 Å", "O2, O10, O12 and O17": "1 P at 1.53 to 1.56 Å, 1 Fe at 1.94 to 2.01 Å (P–O–Fe 119 to 142°) and 2 Rb at 2.93 to 3.41 Å", "O3 and O8": "1 P at 1.53 to 1.54 Å, 1 Fe at 2.01 to 2.02 Å (P–O–Fe 127 to 136°) and 2 Rb (1 at 2.95 to 2.99 and 1 at 3.36 to 3.64 Å)", "O4": "1 P at 1.56 Å, 1 Fe at 1.94 Å (P–O–Fe 134°) and 3 Rb (1 at 3.25, 1 at 3.35 and 1 at 3.43 Å)", "O5": "1 P at 1.53 Å, 1 Gd at 2.26 Å and 3 Rb (1 at 3.53, 1 at 3.61 and 1 at 3.69 Å)", "O7": "1 P at 1.54 Å, 1 Fe at 2.05 Å (P–O–Fe 125°) and 2 Rb at 2.86 and 2.98 Å", "O9 and O13": "1 P at 1.54 Å, 1 Fe at 1.89 to 1.91 Å (P–O–Fe 143 to 144°) and 1 Rb at 3.20 to 3.55 Å", "O11": "1 P at 1.54 Å, 1 Fe at 2.13 Å (P–O–Fe 116°) and 3 Rb (1 at 2.84, 1 at 3.01 and 1 at 3.29 Å)", "O14": "1 P at 1.54 Å, 1 Fe at 2.05 Å (P–O–Fe 122°) and 2 Rb at 2.78 and 3.22 Å", "O15": "3 Fe (1 at 1.90, 1 at 1.98 and 1 at 1.99 Å) and 1 Rb at 2.99 Å", "O16": "1 P at 1.52 Å, 1 Fe at 1.97 Å (P–O–Fe 154°) and 2 Rb at 3.41 and 3.49 Å"}, "shortest_distances_of_other_pairs_Å": {"Fe–Fe": 2.87, "Rb–P": 3.38, "Rb–Fe": 3.57, "Rb–Rb": 3.72, "Rb–Gd": 3.9}, "lowest_mixture_of_other_formulas": [{"formula": "RbFeP2O7", "space_group": "P2_1/c", "share_of_atoms": 0.491, "formation_energy_eV_per_atom": -2.406, "structure_is_from": "the Materials Project"}, {"formula": "Rb3Gd(PO4)2", "space_group": "P-3m1", "share_of_atoms": 0.25, "formation_energy_eV_per_atom": -2.85, "structure_is_by_analogy": true}, {"formula": "Fe2O3", "space_group": "R-3c", "share_of_atoms": 0.134, "formation_energy_eV_per_atom": -1.703, "structure_is_from": "the Materials Project"}, {"formula": "Rb3Fe(PO4)2", "space_group": "C2/c", "share_of_atoms": 0.125, "formation_energy_eV_per_atom": -2.382, "structure_is_by_analogy": true}], "energy_above_that_mixture_meV_per_atom": -20}, "structure": {"cell": {"a": 9.302, "b": 9.922, "c": 10.036, "alpha": 91.93, "beta": 94.23, "gamma": 115.96}, "sites": [["Rb", "1a", 0, 0, 0], ["Rb", "2i", 0.1271, 0.9767, 0.3752], ["Rb", "2i", 0.1827, 0.44, 0.9054], ["Rb", "2i", 0.4248, 0.7911, 0.6578], ["Gd", "1g", 0, 0.5, 0.5], ["Fe", "2i", 0.3359, 0.0935, 0.754], ["Fe", "2i", 0.3426, 0.422, 0.2776], ["Fe", "2i", 0.3448, 0.8933, 0.0325], ["P", "2i", 0.0593, 0.7576, 0.7795], ["P", "2i", 0.2902, 0.3326, 0.572], ["P", "2i", 0.3029, 0.7319, 0.3053], ["P", "2i", 0.4088, 0.2309, 0.0382], ["O", "2i", 0.0789, 0.6273, 0.7104], ["O", "2i", 0.1159, 0.2674, 0.2247], ["O", "2i", 0.126, 0.7837, 0.9286], ["O", "2i", 0.1504, 0.9021, 0.705], ["O", "2i", 0.1636, 0.392, 0.5536], ["O", "2i", 0.2046, 0.7099, 0.4255], ["O", "2i", 0.215, 0.1754, 0.6268], ["O", "2i", 0.2403, 0.8036, 0.1968], ["O", "2i", 0.2842, 0.5793, 0.2465], ["O", "2i", 0.3155, 0.2167, 0.8993], ["O", "2i", 0.3206, 0.0849, 0.1081], ["O", "2i", 0.3455, 0.3122, 0.4335], ["O", "2i", 0.4067, 0.3651, 0.1174], ["O", "2i", 0.414, 0.7331, 0.9712], ["O", "2i", 0.4327, 0.0075, 0.8764], ["O", "2i", 0.4297, 0.4415, 0.6695], ["O", "2i", 0.4816, 0.8366, 0.3546]], "relaxed_in": "r²SCAN+U (U = 2.5 eV on Fe)", "before_relaxation": {"source": "a calculated one from the Materials Project", "space_group": "P-1", "cell": {"a": 9.304, "b": 9.883, "c": 10.018, "alpha": 92.15, "beta": 93.97, "gamma": 116.09}, "sites": [["Rb", "1a", 0, 0, 0], ["Rb", "2i", 0.1259, 0.9747, 0.3743], ["Rb", "2i", 0.179, 0.4396, 0.9116], ["Rb", "2i", 0.4266, 0.7917, 0.6596], ["Gd", "1g", 0, 0.5, 0.5], ["Fe", "2i", 0.3328, 0.0928, 0.7524], ["Fe", "2i", 0.344, 0.4228, 0.2761], ["Fe", "2i", 0.3438, 0.8932, 0.0343], ["P", "2i", 0.0573, 0.7549, 0.7834], ["P", "2i", 0.2884, 0.3309, 0.5688], ["P", "2i", 0.306, 0.7339, 0.3069], ["P", "2i", 0.4108, 0.2329, 0.0367], ["O", "2i", 0.0772, 0.6257, 0.7119], ["O", "2i", 0.1178, 0.2721, 0.2168], ["O", "2i", 0.1259, 0.7802, 0.9318], ["O", "2i", 0.1455, 0.9011, 0.7096], ["O", "2i", 0.1623, 0.3904, 0.5536], ["O", "2i", 0.2077, 0.7097, 0.4275], ["O", "2i", 0.2148, 0.1749, 0.6268], ["O", "2i", 0.2428, 0.8066, 0.2002], ["O", "2i", 0.2884, 0.5822, 0.2457], ["O", "2i", 0.3167, 0.2187, 0.8984], ["O", "2i", 0.3212, 0.0871, 0.107], ["O", "2i", 0.3368, 0.3052, 0.4285], ["O", "2i", 0.4124, 0.369, 0.1169], ["O", "2i", 0.4132, 0.7328, 0.9745], ["O", "2i", 0.4314, 0.0048, 0.8752], ["O", "2i", 0.4324, 0.4421, 0.6609], ["O", "2i", 0.4845, 0.8396, 0.356]]}}, "notes_on_the_results": {"notes": ["Through its 6 O, Gd shares corners with 6 P. Through its 5 O, Fe1 shares corners with 2 Fe (Fe–O–Fe 127 to 129°) and 4 P. Through its 5 O, Fe2 shares corners with 5 P. Through its 6 O, Fe3 shares an edge with 1 Fe, and corners with 2 Fe (Fe–O–Fe 127 to 129°) and 4 P. Through their 4 O, P1 to P3 each share corners with 1 Gd and 3 Fe. Through its 4 O, P4 shares corners with 4 Fe. That count leaves out Rb.", "The formation energy is relative to bcc Rb, ferromagnetic hcp Gd, Fe's fitted energy, black P (measured enthalpies usually start from red P or else from white P, which lies higher) and O₂'s fitted energy.", "The relaxed crystal is itself among the listed phases, one from the Materials Project, and the Materials Project or the COD lists a sample in its space group.", "The magnetic order is undecided, since the lowest states are too close to rank with confidence.", "Occupations of the d shells' natural orbitals, out of 1 for each spin, with U = 2.5 eV on Fe: Fe1, majority 1.00 × 2, 0.99 × 3 and minority 0.27, 0.17, 0.14, 0.11, 0.10; Fe2, majority 1.00, 0.99 × 4 and minority 0.22, 0.19, 0.14, 0.11, 0.09; Fe3, majority 1.00 × 3, 0.99 × 2 and minority 0.27, 0.22, 0.09 × 2, 0.08.", "The band gap is direct, at the zone-boundary point k = (0, 0.5, 0). Both edges of the gap belong to the majority spin. The valence bands are as high at the zone-boundary point k = (0.5, 0, 0), to within 0.01 eV. The conduction bands are as low at the zone-boundary point k = (0.5, −0.5, 0), to within 0.01 eV. Here k is in the reciprocal axes of the conventional cell."]}, "run_times": {"relaxation_and_ground_state": ["The learned potential PET-OMat, first guess at the structure, which DFT may not use (56 atoms): 29 s on 4 vCPUs (AMD EPYC).", "r²SCAN+U single point, 63 runs (spin-polarised): from 10 s (56 atoms, 8 k-points, light settings) to 3.0 min (112 atoms, 24 k-points) on 16 vCPUs (AMD EPYC), summing to 33 min.", "r²SCAN+U relaxation, 5 runs (spin-polarised): from 74 s (56 atoms, 18 k-points, 7 steps) to 3.0 min (112 atoms, 8 k-points, 9 steps) on 16 vCPUs (AMD EPYC), summing to 8.4 min.", "r²SCAN+U single point with band energies, 2 runs (56 atoms, 48 k-points, spin-polarised): 2.5 min (bands at 30 k-points) and 2.9 min (bands at 39 k-points) on 16 vCPUs (AMD EPYC).", "Together these used 12 vCPU-hours."]}}